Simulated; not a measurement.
{"formula": "ZrNi3P2", "space_group": "C2/m", "property": "optical response and colour of a metal", "method": {"name": "r²SCAN", "program": "dft", "known_error": "In our tests on 21 metals, its reflectance near 633 nm missed the measured one by 4 percentage points in the median, but by 19 to 28 in copper, TiN and AuAl₂, and in an earlier test by 38 in VN."}, "notes": ["The spectrum is that of independent particles, without local fields or spin–orbit coupling. The free electrons' damping isn't calculated, but taken as 0.1 eV. The transitions between bands are smeared by 0.1 eV, and their lifetimes, which would smooth peaks and dips, are left out.", "A reflectance is a flat surface's at normal incidence, and the colour is that of its mirror reflection in daylight. They and ε are means over polarisations. The film is free-standing and has that mean ε, and the sunlight is AM1.5G. The sphere is far smaller than the wavelength, and a value for a range is a mean over photon energy.", "The lowest plasmon is taken as the first energy at which ε₁ rises through zero with an ε₂ under 2, or under 5 if that zero is sharp. The strongest peak of energy loss can lie far higher. Over 8 eV ε₁ often grazes zero, so the plasmon can be many eV wide, and another zero could have counted. Its energy hasn't been tested against measurement."], "values": {"unscreened_plasma_energy_of_free_electrons_eV": 2.44, "least_unscreened_plasma_energy_over_polarisations_eV": 1.99, "polarisation_of_plasmon_and_onset": "in the direction in which the crystal conducts best", "lowest_plasmon_eV": 20.4, "interband_onset_eV": null, "reflectance_percent": {"450 nm": 46, "550 nm": 49, "633 nm": 50, "650 nm": 50}, "permittivity_at_633_nm": {"ε1": 4.5, "ε2": 19}, "interband_ε2": {"0.5 eV": 62, "0.75 eV": 40, "1 eV": 31, "1.25 eV": 25, "1.5 eV": 19, "2 eV": 19, "3 eV": 13, "5 eV": 8.8}, "colour_CIELAB": {"L*": 75, "a*": -1, "b*": 3, "C*": 3}, "sunlight_absorbed_by_an_opaque_piece_percent": 47, "daylight_through_a_10_nm_film_percent": 25, "width_of_hyperbolic_range_eV": 0.0, "absorption_of_a_small_sphere_in_water_um2_per_um3": {"400 to 700 nm": 14, "700 to 1350 nm": 5.8}, "mean_interband_ε2_from_800_to_2500_nm": 33}, "structure": {"cell": {"a": 14.588, "b": 3.599, "c": 8.933, "beta": 105.94}, "sites": [["Zr", "2a", 0, 0, 0], ["Zr", "4i", 0.1523, 0, 0.6993], ["Ni", "2d", 0, 0.5, 0.5], ["Ni", "4i", 0.0411, 0, 0.3363], ["Ni", "4i", 0.2175, 0, 0.393], ["Ni", "4i", 0.3224, 0, 0.0321], ["Ni", "4i", 0.3725, 0, 0.7907], ["P", "4i", 0.1983, 0, 0.1343], ["P", "4i", 0.3601, 0, 0.5409], ["P", "4i", 0.4645, 0, 0.2093]], "relaxed_in": "r²SCAN", "starting_structure": "a calculated one from the Alexandria database"}, "ground_state": {"method": "r²SCAN", "program": "dft", "energy_above_hull_meV_per_atom": 47, "magnetic_order": "none"}, "notes_on_the_results": {"notes": ["The free electrons' plasma energy is 2.44 eV (2.7 at 52° from c, 2.6 along b and 2.0 at 36° from a). The plasmon is given for light polarised in the direction in which the crystal conducts best. That polarisation's ε₁ first rises through zero at 1.46 eV, but with an ε₂ of 17 that is too damped to count as a plasmon. The lowest zero that is sharp, or has little loss, is the plasmon at 20.40 eV.", "For light polarised in the direction in which the crystal conducts best, the ε₂ of the transitions between bands is already over 1 at 0.3 eV, the lowest energy that is looked at, so no onset is given. A clear window, in which it stays under 1 just above the plasmon, is looked for only where the plasmon lies under 5 eV.", "The absorption of a small sphere of it in water has no strong, clear peak between 0.5 and 5 eV, but rises to 47 μm² per μm³ by 5 eV. The sphere's plasmon needs ε₁ near −3.5 and a small ε₂.", "From 0.3 eV, the lowest energy that is looked at, to 1.57 eV, ε₁ is negative for one polarisation and positive for another, and that is the widest of several such stretches. But to count as hyperbolic it has to be larger in size than ε₂ in both, and no such range is 0.05 eV wide. Within that stretch it comes nearest at 0.88 eV, where ε is −12 + 40i at 47° from a and 12 + 38i at 31° from c."]}, "run_times": {"this_property": ["r²SCAN single point with independent-particle optics (18 atoms, 288 k-points, 144-point k-mesh for the optics, 248 bands, k·p interpolation between the k-points): 3.8 min on 16 vCPUs (Intel Xeon)."]}}